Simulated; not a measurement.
{"formula": "Rb4P21I", "space_group": "Cmcm", "property": "surface energy and band edges", "of": {"face": "(0 0 1)", "termination": "half a plane of Rb, with 2 P at 0.74 Å beneath it as cut"}, "method": {"name": "r²SCAN+rVV10 on a slab, with HSE06 for the band edges that are marked so", "program": "dft", "known_error": "In our tests on ten faces, ionisation energies were on average 0.4 eV off in HSE06 and 0.8 in r²SCAN, and up to 1.1 and 1.7 too low (MgO), and seven faces' affinities 0.3 and 0.4 eV off on average, and up to 0.9 and 1.2; the surface energy is untested."}, "notes": ["The band edges given are the crystal's own.", "Broken P–P bonds may be left dangling, and a face that rebonds can have a far lower energy and other band edges.", "The surface stress is rough: in our test on one face of a metal, it went from 0.8 to 1.9 N/m with the mesh and the thickness.", "The cut leaves half of one plane on each side, and a face that ends in a whole plane can have very different values.", "The cut breaks 9.6 Rb–P (3.50 to 3.79 Å), 1.4 P–P (2.23 Å) and 1.4 Rb–I (3.80 Å) bonds per nm², for the two new faces together.", "The slab is bare and stoichiometric. A learned potential (PET-OMat) chose its cut and starting positions, from which r²SCAN+rVV10 relaxed it, with its middle held. A reconstruction may have been missed.", "The values leave out spin–orbit coupling.", "The remaining notes are on the crystal's structure and ground state.", "The gap in r²SCAN+rVV10 is typically 20 to 30% too narrow, by our tests."], "caution": "Some of these results are doubtful; see the notes after them.", "structure": {"cell": {"a": 22.008, "b": 13.211, "c": 9.796}, "sites": [["Rb", "8e", 0.1204, 0, 0], ["Rb", "8g", 0.0846, 0.3351, 0.25], ["P", "4c", 0, 0.5423, 0.25], ["P", "8f", 0, 0.3512, 0.5858], ["P", "8g", 0.1728, 0.5562, 0.25], ["P", "8g", 0.2202, 0.223, 0.25], ["P", "8g", 0.2301, 0.061, 0.25], ["P", "16h", 0.0743, 0.2427, 0.6345], ["P", "16h", 0.1506, 0.3398, 0.5752], ["P", "16h", 0.2211, 0.2192, 0.5841], ["I", "4c", 0, 0.0906, 0.25]], "relaxed_in": "r²SCAN+rVV10", "starting_structure": "a measured one from the Crystallography Open Database", "slab": {"atoms": 156, "thickness_A": 29.4, "surface_cell": {"a": 12.83, "b": 12.83, "gamma": 118.0}}}, "values": {"surface_energy_J_per_m2": 0.47, "ionisation_energy_eV": 4.51, "electron_affinity_eV": 3.14, "ionisation_energy_hse06_eV": 4.73, "electron_affinity_hse06_eV": 2.83, "work_function_eV": 4.26, "gap_at_face_eV": 0.0, "tensile_surface_stress_averaged_over_directions_N_per_m": -0.1, "outer_atoms_move_out_from_slab_middle_A": {"Rb": -0.42}}, "ground_state": {"method": "r²SCAN+rVV10", "program": "dft", "energy_above_hull_meV_per_atom": 0, "magnetic_order": "none"}, "notes_on_the_results": {"notes": ["The face has states of its own at the Fermi level. Moments or a larger reconstruction could open a gap and lower the energy.", "HSE06 was run on a mesh that is coarse for a slab with no gap, so its band edges are less sure.", "Another cut of this face, which the learned potential puts about as low or lower, wasn't calculated to the end or failed a check."]}, "run_times": {"this_property": ["The learned potential PET-OMat, first guess at the structure, which DFT may not use (52 atoms): 14 s on 4 vCPUs (AMD EPYC).", "The learned potential PET-OMat, screening and relaxations of candidate slabs, 4 runs: from 2.5 min (at most 128 atoms, 1 face) to 5.7 min (at most 128 atoms, 9 faces) on 16 vCPUs, summing to 18 min.", "r²SCAN+rVV10 relaxation in a fixed cell, 7 runs (cell with vacuum): from 58 s (52 atoms, 4 k-points, 9 steps) to 5.1 min (156 atoms, 9 k-points, 7 steps) on 16 vCPUs (Intel Xeon), summing to 17 min.", "r²SCAN+rVV10 single point, 18 runs: from 19 s (52 atoms, 12 k-points) to 8.0 min (156 atoms, 25 k-points, cell with vacuum) on 16 vCPUs (Intel Xeon), summing to 42 min.", "r²SCAN+rVV10 single point with band energies, 5 runs: from 19 s (52 atoms, 9 k-points, bands at 1 k-point) to 11 min (156 atoms, 25 k-points, bands at 14 k-points, cell with vacuum) on 16 vCPUs (Intel Xeon), summing to 19 min.", "HSE06 single point with band energies (52 atoms, 4 k-points, bands at 1 k-point): 33 s on 32 vCPUs (Intel Xeon).", "HSE06 single point, 3 runs (cell with vacuum): from 70 s (52 atoms, 2 k-points) to 11 min (104 atoms, 4 k-points) on 16 vCPUs (Intel Xeon), summing to 17 min.", "Together these used 31 vCPU-hours.", "These runs were for 5 cuts of its faces together."]}}